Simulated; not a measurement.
{"material": "amorphous Y₀.₆Ca₀.₄O₁.₃ on GaN", "family": "amorphous insulators on GaN and silicon carbide", "design": {"channel": "GaN", "host": "Y", "guest": "Ca", "share": 0.4, "nitrogen": 0}, "what": "one periodic stack of partly crystallised Y₀.₆Ca₀.₄O₁.₃ and GaN(0001), with two interfaces", "formula": "Ca19Ga120Y28H18N120O70", "method": "Quenched from the melt with the learned potential PET-MAD, and partly relaxed in r²SCAN with the channel's inner planes held. The barriers use this stack's line-up, HSE06 edges for the channel, and dielectric-dependent PBE0 edges for the vibrating glass. The channel is two mirrored halves, whose backs are capped with hydrogen and face each other across a gap.", "check_against_measurements": {"summary": "Barriers for holes were compared with 18 photoemission values from three groups, mostly of simple oxides on GaN. A change of insulator within one group's values was 0.63 eV off, against 1.03 eV for predicting no change, but among the metal oxides alone it was hardly better than predicting no change. Barriers for electrons failed the same check (1.6 eV off, no better than no change), and oxynitrides, the interface's own dipole and the other properties are unchecked.", "properties": {"barrier for holes": {"bar": "missed, with an error in a change of 0.63 eV, where 0.5 was allowed and predicting no change gives 1.03", "least_change_taken_as_resolved": "0.65 eV"}}, "failed": {"barrier for electrons": "an error in a change of 1.63 eV, against a bar of 0.50 and 1.60 for predicting no change"}}, "known_limit": "Against 12 measured cases on GaN and SiC, ten of this method's conduction edges were within about 0.8 eV, as often high as low. MgO's was about 3 eV too low, and that of an oxide of Al and Ti 1.5 eV too high. So a change in the barrier for electrons between insulators was no better than predicting none.", "caveats": ["By our own rule, a cell is partly crystallised if its cations' strongest Bragg peak is over half a perfect crystal's. Glassy ones have 0.15 to 0.4 of it, and some lie between.", "The hybrid's gaps of these glasses can miss those of real films by about 2 eV either way. Silica's is 9.9 eV against a measured 8.9 (Afanas'ev and Stesmans, 2000), and MgO's barriers on GaN are 2.3 eV for holes and 0.1 for electrons, against a measured 1.2 and 2.8 (Supardan and colleagues, 2019)."], "quench_ps": 13.8, "partly_crystallised": true, "strongest_bragg_peak_of_the_cations": 0.617, "barriers_ev": {"electrons": 1.597, "holes": 0.608}, "r2scan_gap_at_one_k_point_ev": 0.621, "largest_force_left_ev_angstrom": 0.467, "structure_from_learned_potential": {"lattice_angstrom": [[9.567, 5.524, 0.0], [-9.567, 5.524, 0.0], [0.0, 0.0, 49.168]], "sites_fractional": [["Ga", 0.9978, 0.4981, 0.5722], ["Ga", 0.1682, 0.8358, 0.5622], ["Ga", 0.9932, 0.9958, 0.5705], ["Ga", 0.1744, 0.3294, 0.5725], ["Ga", 0.326, 0.6599, 0.572], ["Ga", 0.3309, 0.1682, 0.5707], ["Ga", 0.5089, 0.5142, 0.5724], ["Ga", 0.6677, 0.8346, 0.5712], ["Ga", 0.5062, 0.9945, 0.5708], ["Ga", 0.6528, 0.3237, 0.5727], ["Ga", 0.8359, 0.66, 0.5721], ["Ga", 0.8415, 0.1748, 0.5719], ["N", 0.1626, 0.6653, 0.5572], ["N", 0.3395, 0.0021, 0.558], ["N", 0.162, 0.1599, 0.5573], ["N", 0.3349, 0.4992, 0.5583], ["N", 0.4958, 0.8248, 0.5578], ["N", 0.4959, 0.3376, 0.5582], ["N", 0.677, 0.6732, 0.5576], ["N", 0.8319, 0.004, 0.5577], ["N", 0.6687, 0.1658, 0.5584], ["N", 0.827, 0.4901, 0.5587], ["N", 0.9984, 0.8308, 0.5572], ["N", 0.009, 0.3374, 0.5585], ["Ga", 0.1662, 0.6638, 0.5171], ["Ga", 0.3367, 0.0029, 0.5171], ["Ga", 0.1659, 0.1664, 0.518], ["Ga", 0.3337, 0.4993, 0.5186], ["Ga", 0.4995, 0.8316, 0.5182], ["Ga", 0.5003, 0.3351, 0.5185], ["Ga", 0.6677, 0.6673, 0.5182], ["Ga", 0.8326, 0.0008, 0.5181], ["Ga", 0.668, 0.1676, 0.5185], ["Ga", 0.8322, 0.4982, 0.5188], ["Ga", 0.997, 0.8327, 0.517], ["Ga", 0.0015, 0.3336, 0.5186], ["N", 0.0, 0.5, 0.5048], ["N", 0.1667, 0.8333, 0.5048], ["N", 0.0, 0.0, 0.5048], ["N", 0.1667, 0.3333, 0.5048], ["N", 0.3333, 0.6667, 0.5048], ["N", 0.3333, 0.1667, 0.5048], ["N", 0.5, 0.5, 0.5048], ["N", 0.6667, 0.8333, 0.5048], ["N", 0.5, 0.0, 0.5048], ["N", 0.6667, 0.3333, 0.5048], ["N", 0.8333, 0.6667, 0.5048], ["N", 0.8333, 0.1667, 0.5048], ["Ga", 0.0, 0.5, 0.465], ["Ga", 0.1667, 0.8333, 0.465], ["Ga", 0.0, 0.0, 0.465], ["Ga", 0.1667, 0.3333, 0.465], ["Ga", 0.3333, 0.6667, 0.465], ["Ga", 0.3333, 0.1667, 0.465], ["Ga", 0.5, 0.5, 0.465], ["Ga", 0.6667, 0.8333, 0.465], ["Ga", 0.5, 0.0, 0.465], ["Ga", 0.6667, 0.3333, 0.465], ["Ga", 0.8333, 0.6667, 0.465], ["Ga", 0.8333, 0.1667, 0.465], ["N", 0.1667, 0.6667, 0.452], ["N", 0.3333, 1.0, 0.452], ["N", 0.1667, 0.1667, 0.452], ["N", 0.3333, 0.5, 0.452], ["N", 0.5, 0.8333, 0.452], ["N", 0.5, 0.3333, 0.452], ["N", 0.6667, 0.6667, 0.452], ["N", 0.8333, 1.0, 0.452], ["N", 0.6667, 0.1667, 0.452], ["N", 0.8333, 0.5, 0.452], ["N", 0.0, 0.8333, 0.452], ["N", 1.0, 0.3333, 0.452], ["Ga", 0.1667, 0.6667, 0.4122], ["Ga", 0.3333, 1.0, 0.4122], ["Ga", 0.1667, 0.1667, 0.4122], ["Ga", 0.3333, 0.5, 0.4122], ["Ga", 0.5, 0.8333, 0.4122], ["Ga", 0.5, 0.3333, 0.4122], ["Ga", 0.6667, 0.6667, 0.4122], ["Ga", 0.8333, 1.0, 0.4122], ["Ga", 0.6667, 0.1667, 0.4122], ["Ga", 0.8333, 0.5, 0.4122], ["Ga", 0.0, 0.8333, 0.4122], ["Ga", 1.0, 0.3333, 0.4122], ["N", 0.0, 0.5, 0.3992], ["N", 0.1667, 0.8333, 0.3992], ["N", 0.0, 0.0, 0.3992], ["N", 0.1667, 0.3333, 0.3992], ["N", 0.3333, 0.6667, 0.3992], ["N", 0.3333, 0.1667, 0.3992], ["N", 0.5, 0.5, 0.3992], ["N", 0.6667, 0.8333, 0.3992], ["N", 0.5, 0.0, 0.3992], ["N", 0.6667, 0.3333, 0.3992], ["N", 0.8333, 0.6667, 0.3992], ["N", 0.8333, 0.1667, 0.3992], ["Ga", 0.0, 0.5, 0.3594], ["Ga", 0.1667, 0.8333, 0.3594], ["Ga", 0.0, 0.0, 0.3594], ["Ga", 0.1667, 0.3333, 0.3594], ["Ga", 0.3333, 0.6667, 0.3594], ["Ga", 0.3333, 0.1667, 0.3594], ["Ga", 0.5, 0.5, 0.3594], ["Ga", 0.6667, 0.8333, 0.3594], ["Ga", 0.5, 0.0, 0.3594], ["Ga", 0.6667, 0.3333, 0.3594], ["Ga", 0.8333, 0.6667, 0.3594], ["Ga", 0.8333, 0.1667, 0.3594], ["N", 0.1667, 0.6667, 0.3463], ["N", 0.3333, 1.0, 0.3463], ["N", 0.1667, 0.1667, 0.3463], ["N", 0.3333, 0.5, 0.3463], ["N", 0.5, 0.8333, 0.3463], ["N", 0.5, 0.3333, 0.3463], ["N", 0.6667, 0.6667, 0.3463], ["N", 0.8333, 1.0, 0.3463], ["N", 0.6667, 0.1667, 0.3463], ["N", 0.8333, 0.5, 0.3463], ["N", 0.0, 0.8333, 0.3463], ["N", 1.0, 0.3333, 0.3463], ["H", 0.3333, 1.0, 0.3256], ["H", 0.1667, 0.1667, 0.3256], ["H", 0.3333, 0.5, 0.3256], ["H", 0.5, 0.8333, 0.3256], ["H", 0.6667, 0.6667, 0.3256], ["H", 0.6667, 0.1667, 0.3256], ["H", 0.8333, 0.5, 0.3256], ["H", 0.0, 0.8333, 0.3256], ["H", 1.0, 0.3333, 0.3256], ["Ga", 0.9878, 0.4853, 1.0], ["Ga", 0.1674, 0.8385, 0.0006], ["Ga", 0.0011, 0.9968, 0.9986], ["Ga", 0.1679, 0.3332, 0.9982], ["Ga", 0.3244, 0.669, 0.9966], ["Ga", 0.3367, 0.1682, 0.0069], ["Ga", 0.5032, 0.5065, 0.9986], ["Ga", 0.6678, 0.8397, 0.0055], ["Ga", 0.5117, 0.0284, 0.9987], ["Ga", 0.6543, 0.3193, 0.0028], ["Ga", 0.8412, 0.6661, 0.0002], ["Ga", 0.835, 0.1624, 0.0017], ["N", 0.1584, 0.6631, 0.0119], ["N", 0.3369, 0.0014, 0.0142], ["N", 0.1677, 0.167, 0.0129], ["N", 0.3354, 0.5066, 0.0112], ["N", 0.4975, 0.8423, 0.0089], ["N", 0.4985, 0.3412, 0.0142], ["N", 0.6704, 0.6706, 0.0119], ["N", 0.8384, 0.9971, 0.0147], ["N", 0.675, 0.1685, 0.0166], ["N", 0.8234, 0.4906, 0.0135], ["N", 0.0016, 0.835, 0.0141], ["N", 0.0038, 0.3294, 0.0135], ["Ga", 0.1652, 0.6656, 0.052], ["Ga", 0.3336, 0.9985, 0.0539], ["Ga", 0.1648, 0.1668, 0.0531], ["Ga", 0.3331, 0.5007, 0.0516], ["Ga", 0.4976, 0.8342, 0.0522], ["Ga", 0.5012, 0.3359, 0.0541], ["Ga", 0.6676, 0.6658, 0.0529], ["Ga", 0.8355, 0.001, 0.0538], ["Ga", 0.6677, 0.1664, 0.0546], ["Ga", 0.8328, 0.4987, 0.0529], ["Ga", 0.0003, 0.8341, 0.053], ["Ga", 0.0008, 0.3332, 0.0528], ["N", 0.0, 0.5, 0.0658], ["N", 0.1667, 0.8333, 0.0658], ["N", 0.0, 0.0, 0.0658], ["N", 0.1667, 0.3333, 0.0658], ["N", 0.3333, 0.6667, 0.0658], ["N", 0.3333, 0.1667, 0.0658], ["N", 0.5, 0.5, 0.0658], ["N", 0.6667, 0.8333, 0.0658], ["N", 0.5, 0.0, 0.0658], ["N", 0.6667, 0.3333, 0.0658], ["N", 0.8333, 0.6667, 0.0658], ["N", 0.8333, 0.1667, 0.0658], ["Ga", 0.0, 0.5, 0.1056], ["Ga", 0.1667, 0.8333, 0.1056], ["Ga", 0.0, 0.0, 0.1056], ["Ga", 0.1667, 0.3333, 0.1056], ["Ga", 0.3333, 0.6667, 0.1056], ["Ga", 0.3333, 0.1667, 0.1056], ["Ga", 0.5, 0.5, 0.1056], ["Ga", 0.6667, 0.8333, 0.1056], ["Ga", 0.5, 0.0, 0.1056], ["Ga", 0.6667, 0.3333, 0.1056], ["Ga", 0.8333, 0.6667, 0.1056], ["Ga", 0.8333, 0.1667, 0.1056], ["N", 0.1667, 0.6667, 0.1187], ["N", 0.3333, 1.0, 0.1187], ["N", 0.1667, 0.1667, 0.1187], ["N", 0.3333, 0.5, 0.1187], ["N", 0.5, 0.8333, 0.1187], ["N", 0.5, 0.3333, 0.1187], ["N", 0.6667, 0.6667, 0.1187], ["N", 0.8333, 1.0, 0.1187], ["N", 0.6667, 0.1667, 0.1187], ["N", 0.8333, 0.5, 0.1187], ["N", 0.0, 0.8333, 0.1187], ["N", 1.0, 0.3333, 0.1187], ["Ga", 0.1667, 0.6667, 0.1585], ["Ga", 0.3333, 1.0, 0.1585], ["Ga", 0.1667, 0.1667, 0.1585], ["Ga", 0.3333, 0.5, 0.1585], ["Ga", 0.5, 0.8333, 0.1585], ["Ga", 0.5, 0.3333, 0.1585], ["Ga", 0.6667, 0.6667, 0.1585], ["Ga", 0.8333, 1.0, 0.1585], ["Ga", 0.6667, 0.1667, 0.1585], ["Ga", 0.8333, 0.5, 0.1585], ["Ga", 0.0, 0.8333, 0.1585], ["Ga", 1.0, 0.3333, 0.1585], ["N", 0.0, 0.5, 0.1715], ["N", 0.1667, 0.8333, 0.1715], ["N", 0.0, 0.0, 0.1715], ["N", 0.1667, 0.3333, 0.1715], ["N", 0.3333, 0.6667, 0.1715], ["N", 0.3333, 0.1667, 0.1715], ["N", 0.5, 0.5, 0.1715], ["N", 0.6667, 0.8333, 0.1715], ["N", 0.5, 0.0, 0.1715], ["N", 0.6667, 0.3333, 0.1715], ["N", 0.8333, 0.6667, 0.1715], ["N", 0.8333, 0.1667, 0.1715], ["Ga", 0.0, 0.5, 0.2113], ["Ga", 0.1667, 0.8333, 0.2113], ["Ga", 0.0, 0.0, 0.2113], ["Ga", 0.1667, 0.3333, 0.2113], ["Ga", 0.3333, 0.6667, 0.2113], ["Ga", 0.3333, 0.1667, 0.2113], ["Ga", 0.5, 0.5, 0.2113], ["Ga", 0.6667, 0.8333, 0.2113], ["Ga", 0.5, 0.0, 0.2113], ["Ga", 0.6667, 0.3333, 0.2113], ["Ga", 0.8333, 0.6667, 0.2113], ["Ga", 0.8333, 0.1667, 0.2113], ["N", 0.1667, 0.6667, 0.2243], ["N", 0.3333, 1.0, 0.2243], ["N", 0.1667, 0.1667, 0.2243], ["N", 0.3333, 0.5, 0.2243], ["N", 0.5, 0.8333, 0.2243], ["N", 0.5, 0.3333, 0.2243], ["N", 0.6667, 0.6667, 0.2243], ["N", 0.8333, 1.0, 0.2243], ["N", 0.6667, 0.1667, 0.2243], ["N", 0.8333, 0.5, 0.2243], ["N", 0.0, 0.8333, 0.2243], ["N", 1.0, 0.3333, 0.2243], ["H", 0.3333, 1.0, 0.2451], ["H", 0.1667, 0.1667, 0.2451], ["H", 0.3333, 0.5, 0.2451], ["H", 0.5, 0.8333, 0.2451], ["H", 0.6667, 0.6667, 0.2451], ["H", 0.6667, 0.1667, 0.2451], ["H", 0.8333, 0.5, 0.2451], ["H", 0.0, 0.8333, 0.2451], ["H", 1.0, 0.3333, 0.2451], ["O", 0.8588, 0.9304, 0.8489], ["Y", 0.4373, 0.0866, 0.6318], ["Y", 0.3766, 0.8231, 0.8447], ["Y", 0.4526, 0.3822, 0.756], ["Y", 0.0637, 0.3691, 0.6318], ["O", 0.1905, 0.3062, 0.6099], ["O", 0.4514, 0.7342, 0.7145], ["O", 0.0489, 0.0681, 0.9021], ["Y", 0.8195, 0.7069, 0.7533], ["O", 0.6522, 0.1398, 0.7713], ["O", 0.6041, 0.293, 0.6093], ["Ca", 0.4628, 0.7004, 0.6329], ["Y", 0.009, 0.4763, 0.8315], ["O", 0.4735, 0.7599, 0.8159], ["Y", 0.8859, 0.9394, 0.6982], ["Ca", 0.4282, 0.0312, 0.7556], ["Ca", 0.152, 0.6922, 0.7458], ["O", 0.7643, 0.3747, 0.713], ["O", 0.2829, 0.6418, 0.6082], ["Y", 0.1154, 0.9569, 0.9299], ["O", 0.432, 0.0454, 0.7095], ["O", 0.9619, 0.452, 0.9632], ["O", 0.5144, 0.5041, 0.9608], ["O", 0.717, 0.6712, 0.8926], ["O", 0.117, 0.7307, 0.7036], ["Ca", 0.7928, 0.4423, 0.6303], ["O", 0.7827, 0.0682, 0.7106], ["O", 0.5397, 0.1861, 0.974], ["O", 0.78, 0.0171, 0.8009], ["O", 0.8919, 0.9299, 0.7456], ["O", 0.3255, 0.0968, 0.9126], ["Y", 0.2517, 0.2086, 0.8803], ["O", 0.3526, 0.1977, 0.6647], ["Ca", 0.2512, 0.6139, 0.6887], ["O", 0.9981, 0.7339, 0.9144], ["O", 0.6214, 0.1373, 0.6615], ["O", 0.8304, 0.7517, 0.7975], ["O", 0.5857, 0.0273, 0.8555], ["Y", 0.3351, 0.498, 0.9397], ["Y", 0.8228, 0.0802, 0.7567], ["Ca", 0.4497, 0.2779, 0.9394], ["O", 0.3423, 0.4564, 0.7784], ["Y", 0.5634, 0.2811, 0.6894], ["Ca", 0.5521, 0.1629, 0.8867], ["Ca", 0.5572, 0.6074, 0.6922], ["O", 0.9968, 0.4677, 0.6668], ["O", 0.2326, 0.5948, 0.8509], ["O", 0.3697, 0.8093, 0.6626], ["Y", 0.5419, 0.927, 0.692], ["O", 0.796, 0.3711, 0.8076], ["O", 0.8832, 0.6599, 0.9651], ["Y", 0.7843, 0.3784, 0.7601], ["Y", 0.6939, 0.8061, 0.8192], ["O", 0.5375, 0.5674, 0.6086], ["O", 0.3654, 0.3934, 0.906], ["Ca", 0.4295, 0.3771, 0.6308], ["O", 0.6749, 0.8532, 0.6087], ["O", 0.1883, 0.862, 0.964], ["O", 0.2157, 0.2731, 0.8397], ["O", 0.9216, 0.3062, 0.7461], ["Ca", 0.1289, 0.0474, 0.7582], ["Y", 0.0046, 0.122, 0.8193], ["Ca", 0.8083, 0.0731, 0.8737], ["Y", 0.3397, 0.526, 0.8196], ["O", 0.0091, 0.0048, 0.9621], ["O", 0.043, 0.1873, 0.7759], ["O", 0.1359, 0.5173, 0.7959], ["O", 0.5186, 0.9819, 0.6081], ["O", 0.3499, 0.4934, 0.6644], ["O", 0.2007, 0.8808, 0.766], ["Y", 0.2194, 0.9451, 0.6882], ["Y", 0.125, 0.0743, 0.635], ["O", 0.9046, 0.2418, 0.8407], ["O", 0.313, 0.1516, 0.6076], ["O", 0.7778, 0.7072, 0.7097], ["O", 0.5622, 0.5719, 0.8323], ["O", 0.2657, 0.9136, 0.8296], ["Y", 0.92, 0.2984, 0.6998], ["Y", 0.7998, 0.7796, 0.6313], ["O", 0.8684, 0.203, 0.6101], ["O", 0.9488, 0.6414, 0.8383], ["O", 0.1795, 0.3244, 0.961], ["O", 0.9629, 0.9602, 0.6073], ["Ca", 0.5458, 0.4817, 0.8728], ["O", 0.3757, 0.1839, 0.7735], ["Y", 0.7081, 0.0352, 0.6324], ["O", 0.2171, 0.9337, 0.6429], ["Ca", 0.8829, 0.5944, 0.6899], ["O", 0.6534, 0.3777, 0.9194], ["O", 0.1029, 0.0082, 0.8065], ["O", 0.4541, 0.2499, 0.8609], ["Ca", 0.7567, 0.2717, 0.9436], ["O", 0.4504, 0.3795, 0.7123], ["Ca", 0.9573, 0.1485, 0.9368], ["Y", 0.0824, 0.6576, 0.9462], ["Y", 0.0718, 0.8046, 0.804], ["O", 0.7924, 0.1724, 0.9102], ["O", 0.683, 0.8613, 0.6647], ["Ca", 0.1601, 0.7158, 0.6311], ["O", 0.1331, 0.0687, 0.7095], ["O", 0.7909, 0.1182, 0.9672], ["O", 0.9464, 0.6124, 0.7637], ["O", 0.6616, 0.4911, 0.7679], ["Ca", 0.7332, 0.533, 0.8131], ["Y", 0.7556, 0.5986, 0.9282], ["Ca", 0.9192, 0.7848, 0.8699], ["O", 0.2889, 0.6507, 0.9593], ["Ca", 0.3258, 0.1438, 0.8188], ["O", 0.6693, 0.4798, 0.6648], ["Y", 0.2401, 0.2917, 0.6904], ["Y", 0.1362, 0.393, 0.7613], ["O", 0.9992, 0.5015, 0.6095], ["Y", 0.7025, 0.1496, 0.8162], ["O", 0.9672, 0.8806, 0.6628], ["O", 0.1531, 0.4035, 0.7154], ["O", 0.8577, 0.6515, 0.6092], ["O", 0.035, 0.2048, 0.6654]]}, "structure_after_r2scan": {"lattice_angstrom": [[9.567, 5.524, 0.0], [-9.567, 5.524, 0.0], [0.0, 0.0, 49.168]], "sites_fractional": [["Ga", 0.9967, 0.4988, 0.5721], ["Ga", 0.1669, 0.8348, 0.5628], ["Ga", 0.9929, 0.9961, 0.5698], ["Ga", 0.1709, 0.3291, 0.5723], ["Ga", 0.3254, 0.661, 0.5715], ["Ga", 0.3311, 0.1702, 0.5702], ["Ga", 0.5048, 0.5118, 0.5718], ["Ga", 0.6665, 0.8341, 0.5709], ["Ga", 0.5049, 0.9949, 0.5702], ["Ga", 0.6539, 0.3251, 0.5727], ["Ga", 0.8326, 0.6597, 0.572], ["Ga", 0.8385, 0.1732, 0.5717], ["N", 0.1613, 0.6649, 0.5567], ["N", 0.3377, 0.0023, 0.5579], ["N", 0.1615, 0.1608, 0.5571], ["N", 0.3316, 0.4984, 0.558], ["N", 0.4956, 0.8256, 0.5574], ["N", 0.4964, 0.3379, 0.5578], ["N", 0.6744, 0.6723, 0.5574], ["N", 0.8309, 0.0036, 0.5574], ["N", 0.6676, 0.1664, 0.5581], ["N", 0.8265, 0.4914, 0.5585], ["N", 0.9971, 0.8299, 0.5571], ["N", 0.006, 0.3366, 0.5584], ["Ga", 0.1659, 0.6639, 0.5172], ["Ga", 0.3363, 0.0027, 0.5174], ["Ga", 0.1659, 0.1667, 0.518], ["Ga", 0.3331, 0.4992, 0.5186], ["Ga", 0.4996, 0.8317, 0.5182], ["Ga", 0.5006, 0.3353, 0.5185], ["Ga", 0.6676, 0.6674, 0.5183], ["Ga", 0.8323, 0.0009, 0.5182], ["Ga", 0.668, 0.1678, 0.5185], ["Ga", 0.832, 0.4984, 0.5189], ["Ga", 0.997, 0.8325, 0.5172], ["Ga", 0.0012, 0.3336, 0.5188], ["N", 0.0, 0.5, 0.5048], ["N", 0.1667, 0.8333, 0.5048], ["N", 0.0, 0.0, 0.5048], ["N", 0.1667, 0.3333, 0.5048], ["N", 0.3333, 0.6667, 0.5048], ["N", 0.3333, 0.1667, 0.5048], ["N", 0.5, 0.5, 0.5048], ["N", 0.6667, 0.8333, 0.5048], ["N", 0.5, 0.0, 0.5048], ["N", 0.6667, 0.3333, 0.5048], ["N", 0.8333, 0.6667, 0.5048], ["N", 0.8333, 0.1667, 0.5048], ["Ga", 0.0, 0.5, 0.465], ["Ga", 0.1667, 0.8333, 0.465], ["Ga", 0.0, 0.0, 0.465], ["Ga", 0.1667, 0.3333, 0.465], ["Ga", 0.3333, 0.6667, 0.465], ["Ga", 0.3333, 0.1667, 0.465], ["Ga", 0.5, 0.5, 0.465], ["Ga", 0.6667, 0.8333, 0.465], ["Ga", 0.5, 0.0, 0.465], ["Ga", 0.6667, 0.3333, 0.465], ["Ga", 0.8333, 0.6667, 0.465], ["Ga", 0.8333, 0.1667, 0.465], ["N", 0.1667, 0.6667, 0.452], ["N", 0.3333, 1.0, 0.452], ["N", 0.1667, 0.1667, 0.452], ["N", 0.3333, 0.5, 0.452], ["N", 0.5, 0.8333, 0.452], ["N", 0.5, 0.3333, 0.452], ["N", 0.6667, 0.6667, 0.452], ["N", 0.8333, 1.0, 0.452], ["N", 0.6667, 0.1667, 0.452], ["N", 0.8333, 0.5, 0.452], ["N", 0.0, 0.8333, 0.452], ["N", 1.0, 0.3333, 0.452], ["Ga", 0.1667, 0.6667, 0.4122], ["Ga", 0.3333, 1.0, 0.4122], ["Ga", 0.1667, 0.1667, 0.4122], ["Ga", 0.3333, 0.5, 0.4122], ["Ga", 0.5, 0.8333, 0.4122], ["Ga", 0.5, 0.3333, 0.4122], ["Ga", 0.6667, 0.6667, 0.4122], ["Ga", 0.8333, 1.0, 0.4122], ["Ga", 0.6667, 0.1667, 0.4122], ["Ga", 0.8333, 0.5, 0.4122], ["Ga", 0.0, 0.8333, 0.4122], ["Ga", 1.0, 0.3333, 0.4122], ["N", 0.0, 0.5, 0.3992], ["N", 0.1667, 0.8333, 0.3992], ["N", 0.0, 0.0, 0.3992], ["N", 0.1667, 0.3333, 0.3992], ["N", 0.3333, 0.6667, 0.3992], ["N", 0.3333, 0.1667, 0.3992], ["N", 0.5, 0.5, 0.3992], ["N", 0.6667, 0.8333, 0.3992], ["N", 0.5, 0.0, 0.3992], ["N", 0.6667, 0.3333, 0.3992], ["N", 0.8333, 0.6667, 0.3992], ["N", 0.8333, 0.1667, 0.3992], ["Ga", 0.0, 0.5, 0.3594], ["Ga", 0.1667, 0.8333, 0.3594], ["Ga", 0.0, 0.0, 0.3594], ["Ga", 0.1667, 0.3333, 0.3594], ["Ga", 0.3333, 0.6667, 0.3594], ["Ga", 0.3333, 0.1667, 0.3594], ["Ga", 0.5, 0.5, 0.3594], ["Ga", 0.6667, 0.8333, 0.3594], ["Ga", 0.5, 0.0, 0.3594], ["Ga", 0.6667, 0.3333, 0.3594], ["Ga", 0.8333, 0.6667, 0.3594], ["Ga", 0.8333, 0.1667, 0.3594], ["N", 0.1667, 0.6667, 0.3463], ["N", 0.3333, 1.0, 0.3463], ["N", 0.1667, 0.1667, 0.3463], ["N", 0.3333, 0.5, 0.3463], ["N", 0.5, 0.8333, 0.3463], ["N", 0.5, 0.3333, 0.3463], ["N", 0.6667, 0.6667, 0.3463], ["N", 0.8333, 1.0, 0.3463], ["N", 0.6667, 0.1667, 0.3463], ["N", 0.8333, 0.5, 0.3463], ["N", 0.0, 0.8333, 0.3463], ["N", 1.0, 0.3333, 0.3463], ["H", 0.3333, 1.0, 0.3256], ["H", 0.1667, 0.1667, 0.3256], ["H", 0.3333, 0.5, 0.3256], ["H", 0.5, 0.8333, 0.3256], ["H", 0.6667, 0.6667, 0.3256], ["H", 0.6667, 0.1667, 0.3256], ["H", 0.8333, 0.5, 0.3256], ["H", 0.0, 0.8333, 0.3256], ["H", 1.0, 0.3333, 0.3256], ["Ga", 0.9884, 0.4916, 0.9984], ["Ga", 0.1682, 0.8354, 0.9999], ["Ga", 0.0063, 0.9972, 0.9975], ["Ga", 0.1647, 0.334, 0.9978], ["Ga", 0.3336, 0.6693, 0.9975], ["Ga", 0.3334, 0.1683, 0.0069], ["Ga", 0.5008, 0.4987, 0.0002], ["Ga", 0.6698, 0.8383, 0.005], ["Ga", 0.5115, 0.0283, 0.9985], ["Ga", 0.6555, 0.3183, 0.0017], ["Ga", 0.8334, 0.668, 0.9976], ["Ga", 0.8357, 0.161, 0.0006], ["N", 0.1634, 0.6628, 0.0114], ["N", 0.336, 0.0017, 0.0136], ["N", 0.1666, 0.1695, 0.013], ["N", 0.334, 0.5032, 0.0118], ["N", 0.5012, 0.8444, 0.0096], ["N", 0.4996, 0.3348, 0.015], ["N", 0.665, 0.6678, 0.0127], ["N", 0.8415, 0.9964, 0.0138], ["N", 0.6767, 0.1677, 0.0161], ["N", 0.8234, 0.4947, 0.0118], ["N", 0.0014, 0.8316, 0.0129], ["N", 0.0007, 0.3333, 0.0126], ["Ga", 0.1654, 0.6652, 0.0517], ["Ga", 0.3335, 0.9984, 0.0535], ["Ga", 0.1645, 0.1673, 0.053], ["Ga", 0.3326, 0.5001, 0.0518], ["Ga", 0.4984, 0.8347, 0.0522], ["Ga", 0.5014, 0.3349, 0.0543], ["Ga", 0.6673, 0.6658, 0.0529], ["Ga", 0.836, 0.001, 0.0533], ["Ga", 0.6681, 0.1667, 0.0542], ["Ga", 0.8325, 0.4995, 0.052], ["Ga", 0.9998, 0.8333, 0.0522], ["Ga", 0.0003, 0.3339, 0.0522], ["N", 0.0, 0.5, 0.0658], ["N", 0.1667, 0.8333, 0.0658], ["N", 0.0, 0.0, 0.0658], ["N", 0.1667, 0.3333, 0.0658], ["N", 0.3333, 0.6667, 0.0658], ["N", 0.3333, 0.1667, 0.0658], ["N", 0.5, 0.5, 0.0658], ["N", 0.6667, 0.8333, 0.0658], ["N", 0.5, 0.0, 0.0658], ["N", 0.6667, 0.3333, 0.0658], ["N", 0.8333, 0.6667, 0.0658], ["N", 0.8333, 0.1667, 0.0658], ["Ga", 0.0, 0.5, 0.1056], ["Ga", 0.1667, 0.8333, 0.1056], ["Ga", 0.0, 0.0, 0.1056], ["Ga", 0.1667, 0.3333, 0.1056], ["Ga", 0.3333, 0.6667, 0.1056], ["Ga", 0.3333, 0.1667, 0.1056], ["Ga", 0.5, 0.5, 0.1056], ["Ga", 0.6667, 0.8333, 0.1056], ["Ga", 0.5, 0.0, 0.1056], ["Ga", 0.6667, 0.3333, 0.1056], ["Ga", 0.8333, 0.6667, 0.1056], ["Ga", 0.8333, 0.1667, 0.1056], ["N", 0.1667, 0.6667, 0.1187], ["N", 0.3333, 1.0, 0.1187], ["N", 0.1667, 0.1667, 0.1187], ["N", 0.3333, 0.5, 0.1187], ["N", 0.5, 0.8333, 0.1187], ["N", 0.5, 0.3333, 0.1187], ["N", 0.6667, 0.6667, 0.1187], ["N", 0.8333, 1.0, 0.1187], ["N", 0.6667, 0.1667, 0.1187], ["N", 0.8333, 0.5, 0.1187], ["N", 0.0, 0.8333, 0.1187], ["N", 1.0, 0.3333, 0.1187], ["Ga", 0.1667, 0.6667, 0.1585], ["Ga", 0.3333, 1.0, 0.1585], ["Ga", 0.1667, 0.1667, 0.1585], ["Ga", 0.3333, 0.5, 0.1585], ["Ga", 0.5, 0.8333, 0.1585], ["Ga", 0.5, 0.3333, 0.1585], ["Ga", 0.6667, 0.6667, 0.1585], ["Ga", 0.8333, 1.0, 0.1585], ["Ga", 0.6667, 0.1667, 0.1585], ["Ga", 0.8333, 0.5, 0.1585], ["Ga", 0.0, 0.8333, 0.1585], ["Ga", 1.0, 0.3333, 0.1585], ["N", 0.0, 0.5, 0.1715], ["N", 0.1667, 0.8333, 0.1715], ["N", 0.0, 0.0, 0.1715], ["N", 0.1667, 0.3333, 0.1715], ["N", 0.3333, 0.6667, 0.1715], ["N", 0.3333, 0.1667, 0.1715], ["N", 0.5, 0.5, 0.1715], ["N", 0.6667, 0.8333, 0.1715], ["N", 0.5, 0.0, 0.1715], ["N", 0.6667, 0.3333, 0.1715], ["N", 0.8333, 0.6667, 0.1715], ["N", 0.8333, 0.1667, 0.1715], ["Ga", 0.0, 0.5, 0.2113], ["Ga", 0.1667, 0.8333, 0.2113], ["Ga", 0.0, 0.0, 0.2113], ["Ga", 0.1667, 0.3333, 0.2113], ["Ga", 0.3333, 0.6667, 0.2113], ["Ga", 0.3333, 0.1667, 0.2113], ["Ga", 0.5, 0.5, 0.2113], ["Ga", 0.6667, 0.8333, 0.2113], ["Ga", 0.5, 0.0, 0.2113], ["Ga", 0.6667, 0.3333, 0.2113], ["Ga", 0.8333, 0.6667, 0.2113], ["Ga", 0.8333, 0.1667, 0.2113], ["N", 0.1667, 0.6667, 0.2243], ["N", 0.3333, 1.0, 0.2243], ["N", 0.1667, 0.1667, 0.2243], ["N", 0.3333, 0.5, 0.2243], ["N", 0.5, 0.8333, 0.2243], ["N", 0.5, 0.3333, 0.2243], ["N", 0.6667, 0.6667, 0.2243], ["N", 0.8333, 1.0, 0.2243], ["N", 0.6667, 0.1667, 0.2243], ["N", 0.8333, 0.5, 0.2243], ["N", 0.0, 0.8333, 0.2243], ["N", 1.0, 0.3333, 0.2243], ["H", 0.3333, 1.0, 0.2451], ["H", 0.1667, 0.1667, 0.2451], ["H", 0.3333, 0.5, 0.2451], ["H", 0.5, 0.8333, 0.2451], ["H", 0.6667, 0.6667, 0.2451], ["H", 0.6667, 0.1667, 0.2451], ["H", 0.8333, 0.5, 0.2451], ["H", 0.0, 0.8333, 0.2451], ["H", 1.0, 0.3333, 0.2451], ["O", 0.8458, 0.9444, 0.8489], ["Y", 0.4337, 0.0875, 0.6311], ["Y", 0.3827, 0.839, 0.8382], ["Y", 0.4414, 0.4016, 0.7562], ["Y", 0.0493, 0.363, 0.632], ["O", 0.1761, 0.3021, 0.6095], ["O", 0.4525, 0.7303, 0.713], ["O", 0.0591, 0.0414, 0.8987], ["Y", 0.818, 0.7186, 0.7508], ["O", 0.632, 0.1381, 0.7704], ["O", 0.6087, 0.2967, 0.6091], ["Ca", 0.4591, 0.6972, 0.6326], ["Y", 0.0062, 0.4943, 0.8267], ["O", 0.4836, 0.7644, 0.8142], ["Y", 0.8764, 0.9459, 0.6967], ["Ca", 0.4009, 0.0301, 0.758], ["Ca", 0.1305, 0.6956, 0.7437], ["O", 0.7407, 0.3511, 0.7112], ["O", 0.2842, 0.6535, 0.6073], ["Y", 0.1358, 0.9519, 0.9289], ["O", 0.4135, 0.0374, 0.7102], ["O", 0.9636, 0.4852, 0.9608], ["O", 0.4902, 0.4606, 0.9639], ["O", 0.7507, 0.6698, 0.8923], ["O", 0.12, 0.732, 0.6993], ["Ca", 0.7915, 0.4483, 0.6321], ["O", 0.7675, 0.0671, 0.7097], ["O", 0.5518, 0.1857, 0.9723], ["O", 0.7756, 0.0272, 0.8004], ["O", 0.8797, 0.9393, 0.7441], ["O", 0.3397, 0.0976, 0.9112], ["Y", 0.2522, 0.2136, 0.8784], ["O", 0.3372, 0.1937, 0.6645], ["Ca", 0.2516, 0.6156, 0.6892], ["O", 0.0448, 0.7307, 0.9139], ["O", 0.6062, 0.1301, 0.6615], ["O", 0.8416, 0.7633, 0.7961], ["O", 0.5801, 0.0371, 0.854], ["Y", 0.345, 0.4864, 0.9411], ["Y", 0.8059, 0.082, 0.7558], ["Ca", 0.4702, 0.2774, 0.9383], ["O", 0.323, 0.4647, 0.7809], ["Y", 0.5439, 0.2704, 0.6901], ["Ca", 0.5389, 0.1659, 0.8843], ["Ca", 0.5541, 0.6068, 0.6915], ["O", 0.9747, 0.4593, 0.6661], ["O", 0.2304, 0.6127, 0.8441], ["O", 0.3714, 0.8057, 0.6614], ["Y", 0.5319, 0.9278, 0.6925], ["O", 0.7866, 0.3816, 0.805], ["O", 0.8293, 0.6844, 0.9618], ["Y", 0.7644, 0.3772, 0.7565], ["Y", 0.7013, 0.8189, 0.8175], ["O", 0.5238, 0.5631, 0.6073], ["O", 0.3707, 0.394, 0.9054], ["Ca", 0.442, 0.3848, 0.6328], ["O", 0.6748, 0.8548, 0.6081], ["O", 0.1976, 0.8489, 0.9633], ["O", 0.2184, 0.2969, 0.8402], ["O", 0.9059, 0.3033, 0.7455], ["Ca", 0.114, 0.0632, 0.754], ["Y", 0.0023, 0.1388, 0.8193], ["Ca", 0.8014, 0.0926, 0.871], ["Y", 0.3527, 0.5307, 0.8222], ["O", 0.0494, 0.0191, 0.9618], ["O", 0.0372, 0.1967, 0.7764], ["O", 0.0962, 0.5582, 0.7864], ["O", 0.5167, 0.9854, 0.6073], ["O", 0.3428, 0.4915, 0.6639], ["O", 0.1404, 0.8772, 0.7616], ["Y", 0.2034, 0.9473, 0.6867], ["Y", 0.1287, 0.0849, 0.6339], ["O", 0.902, 0.2585, 0.8376], ["O", 0.3179, 0.1628, 0.607], ["O", 0.7747, 0.7165, 0.7076], ["O", 0.5694, 0.5803, 0.8341], ["O", 0.3148, 0.9469, 0.8135], ["Y", 0.9077, 0.2943, 0.699], ["Y", 0.8065, 0.7923, 0.6316], ["O", 0.8596, 0.1968, 0.6097], ["O", 0.96, 0.6622, 0.8366], ["O", 0.1623, 0.3318, 0.9604], ["O", 0.9666, 0.9632, 0.6064], ["Ca", 0.5631, 0.4905, 0.8745], ["O", 0.3558, 0.1959, 0.7709], ["Y", 0.6987, 0.0327, 0.6329], ["O", 0.2153, 0.9342, 0.6409], ["Ca", 0.8744, 0.584, 0.6947], ["O", 0.6652, 0.3674, 0.9152], ["O", 0.1035, 0.0165, 0.8175], ["O", 0.4485, 0.2565, 0.8588], ["Ca", 0.7758, 0.2708, 0.9411], ["O", 0.4394, 0.3804, 0.7129], ["Ca", 0.9724, 0.1383, 0.9355], ["Y", 0.1405, 0.661, 0.943], ["Y", 0.0772, 0.8253, 0.8039], ["O", 0.8468, 0.1952, 0.9094], ["O", 0.6826, 0.8639, 0.6638], ["Ca", 0.1624, 0.7152, 0.6337], ["O", 0.1216, 0.074, 0.7084], ["O", 0.8062, 0.12, 0.9655], ["O", 0.9085, 0.5914, 0.7425], ["O", 0.6529, 0.5048, 0.768], ["Ca", 0.733, 0.5453, 0.8124], ["Y", 0.8143, 0.5933, 0.9236], ["Ca", 0.934, 0.8249, 0.868], ["O", 0.3278, 0.6596, 0.9594], ["Ca", 0.3296, 0.165, 0.8164], ["O", 0.647, 0.4687, 0.6648], ["Y", 0.2312, 0.2949, 0.6904], ["Y", 0.1199, 0.4053, 0.761], ["O", 0.9957, 0.5022, 0.6091], ["Y", 0.6938, 0.1602, 0.8139], ["O", 0.9757, 0.9011, 0.6619], ["O", 0.1454, 0.4065, 0.7161], ["O", 0.8446, 0.6504, 0.6092], ["O", 0.0219, 0.2083, 0.6661]]}, "definitions": "The barrier for holes is the channel's valence edge less the insulator's, and that for electrons is the insulator's conduction edge less the channel's. By our own rule, the glass's valence edge passes over one filled level for every 20 anions, which in oxides usually puts it 0.2 to 0.7 eV under the highest, and with nitrogen can put it further. Its conduction edge passes over up to as many empty levels that are spread over fewer than ten atoms.", "run_times": ["r²SCAN and HSE06 on the channel's crystal (4 atoms): 11 s on 16 vCPUs (Intel Xeon).", "melt, quench and vibrations of the glass with PET-MAD, 6 runs (99 atoms): 1,922 to 2,424 s each on 4 vCPUs (AMD EPYC).", "r²SCAN relaxation of the glass in the DFT code, 6 runs (99 atoms): 143 to 501 s each on 16 vCPUs (AMD EPYC).", "levels of the glass in the DFT code, once with HSE06 and twice with dielectric-dependent PBE0, 6 runs (99 atoms): 235 to 423 s each on 16 vCPUs (AMD EPYC, Intel Xeon).", "melt and quench of the insulator on the channel with PET-MAD, 10 runs (285 atoms): 767 to 13,696 s each on 16 vCPUs (AMD EPYC, Intel Xeon).", "r²SCAN relaxation of the stack in the DFT code, 10 runs (375 atoms): 377 to 1,070 s each on 16 vCPUs (AMD EPYC, Intel Xeon)."]}